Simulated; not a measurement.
{"formula": "Mg15Si", "space_group": "P-6m2", "property": "relaxed structure and formation energy", "method": {"name": "r²SCAN", "program": "dft", "known_error": "On alloys and other crystals with few anions or none in our tests, it missed measured formation enthalpies by 0.05 eV per atom and volumes by 1.5% on average. Its competing phases and elements may have used one too. Put on one zero, their energies agreed within 0.13 meV per atom in nine of ten, but about one magnetic run in fifty ended in another state."}, "notes": ["A learned potential took the relaxation's first steps, and DFT finished it. No distortion of lower symmetry was looked for, except any that an order of spins or orbitals brings, so the crystal may be unstable against one.", "The hull is built from a list of measured and predicted phases of these elements, in the same method. Most of those were relaxed by a learned potential and then loosely by DFT, which in a few left the potential's cell as it was.", "The states at the Fermi level are averaged over about 0.1 eV.", "A label such as Mg1 counts that element's sites, in the structure's order.", "The formation energy is relative to hcp Mg and diamond Si.", "Our list of phases has no other structure of this formula, so none was compared.", "The relaxed crystal is itself among the listed phases, one from the Materials Project."], "values": {"formation_energy_eV_per_atom": 0.03, "energy_above_hull_meV_per_atom": 68, "cohesive_energy_eV_per_atom": 1.87, "band_gap_eV": 0.0, "states_at_fermi_level_per_eV_per_atom": 0.42, "unenhanced_sommerfeld_coefficient_mJ_per_K2_per_mol_of_atoms": 0.98, "density_g_per_cm3": 1.87, "volume_Å3_per_atom": 21.78, "magnetic_order": "none", "dimensions_of_bonding": 3, "is_polar": false, "nearest_neighbours_Å": {"Mg–Si": 3.05, "Mg–Mg": 3.08}, "neighbours": {"Mg1": "12 Mg (6 at 3.14 and 6 at 3.18 Å) [anticuboctahedron]", "Mg2": "12 Mg (3 at 3.12, 3 at 3.13 and 6 at 3.14 Å) [anticuboctahedron]", "Mg3": "12 Mg at 3.11 to 3.19 Å [anticuboctahedron]", "Mg4": "10 Mg at 3.08 to 3.19 Å and 2 Si at 3.14 Å [anticuboctahedron]", "Mg5": "1 Si at 3.05 Å and 11 Mg at 3.08 to 3.19 Å", "Si": "12 Mg (6 at 3.05 and 6 at 3.14 Å) [anticuboctahedron]"}, "lowest_mixture_of_other_formulas": [{"formula": "Mg", "share_of_atoms": 0.812}, {"formula": "Mg2Si", "space_group": "Fm-3m", "share_of_atoms": 0.188, "formation_energy_eV_per_atom": -0.204, "structure_is_from": "the Materials Project"}], "energy_above_that_mixture_meV_per_atom": 68}, "structure": {"cell": {"a": 6.283, "c": 10.193}, "sites": [["Mg", "1a", 0, 0, 0], ["Mg", "2h", "1/3", "2/3", 0.2478], ["Mg", "3j", 0.5016, 0.4984, 0], ["Mg", "3k", 0.4974, 0.5026, 0.5], ["Mg", "6n", 0.8354, 0.1646, 0.2578], ["Si", "1b", 0, 0, 0.5]], "relaxed_in": "r²SCAN", "before_relaxation": {"source": "a calculated one from the Alexandria database", "space_group": "P-6m2", "cell": {"a": 6.353, "c": 10.12}, "sites": [["Mg", "1a", 0, 0, 0], ["Mg", "2h", "1/3", "2/3", 0.2497], ["Mg", "3j", 0.5014, 0.4986, 0], ["Mg", "3k", 0.4976, 0.5024, 0.5], ["Mg", "6n", 0.8358, 0.1642, 0.26], ["Si", "1b", 0, 0, 0.5]]}}, "notes_on_the_results": {"notes": ["No moments survive from a start with parallel spins."]}, "run_times": {"relaxation_and_ground_state": ["The learned potential PET-MAD, first guess at the structure, which DFT may not use (16 atoms): 14 s on 4 vCPUs (AMD EPYC).", "r²SCAN single point, 3 runs (16 atoms): from 16 s (144 k-points, light settings) to 29 s (48 k-points, spin-polarised) on 4 vCPUs (AMD EPYC), summing to 72 s.", "r²SCAN relaxation, 2 runs (16 atoms): 13 s (144 k-points, 5 steps) and 31 s (847 k-points, 4 steps) on 16 vCPUs (AMD EPYC).", "r²SCAN single point with band energies (16 atoms, 196 k-points, bands at 88 k-points): 16 s on 16 vCPUs (AMD EPYC).", "Together these used 22 vCPU-minutes."]}}